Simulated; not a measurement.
{"formula": "CaZn3Sb3", "space_group": "P6_3/m", "property": "relaxed structure and formation energy", "method": {"name": "r²SCAN+rVV10", "program": "dft"}, "notes": ["A learned potential took the relaxation's first steps, and DFT finished it. No distortion of lower symmetry was looked for, except any that an order of spins or orbitals brings, so the crystal may be unstable against one.", "The values with spin–orbit coupling rest on a further run, with no atom moved. All the others leave it out.", "The hull is built from a list of measured and predicted phases of these elements, in the same method. Most of those were relaxed by a learned potential and then loosely by DFT, which in a few left the potential's cell as it was.", "The states at the Fermi level are averaged over about 0.1 eV.", "The formation energy is relative to fcc Ca, hcp Zn and rhombohedral Sb.", "Our list of phases has no other structure of this formula, so none was compared."], "values": {"formation_energy_eV_per_atom": -0.269, "energy_above_hull_meV_per_atom": 142, "cohesive_energy_eV_per_atom": 2.5, "band_gap_eV": 0.0, "states_at_fermi_level_per_eV_per_atom": 0.41, "unenhanced_sommerfeld_coefficient_mJ_per_K2_per_mol_of_atoms": 0.97, "density_g_per_cm3": 4.93, "volume_Å3_per_atom": 28.95, "magnetic_order": "none", "formation_energy_with_spin_orbit_eV_per_atom": -0.273, "band_gap_with_spin_orbit_eV": 0.0, "states_at_fermi_level_with_spin_orbit_per_eV_per_atom": 0.37, "dimensions_of_bonding": 3, "is_polar": false, "nearest_neighbours_Å": {"Zn–Sb": 2.61, "Ca–Sb": 3.39}, "neighbours": {"Ca": "6 Sb at 3.39 Å and 9 Zn (6 at 3.46 and 3 at 3.76 Å)", "Zn": "4 Sb (1 at 2.61, 2 at 2.63 and 1 at 2.72 Å), 2 Zn at 3.33 Å and 3 Ca (2 at 3.46 and 1 at 3.76 Å)", "Sb": "4 Zn (1 at 2.61, 2 at 2.63 and 1 at 2.72 Å) and 2 Ca at 3.39 Å"}, "lowest_mixture_of_other_formulas": [{"formula": "CaZn2Sb2", "space_group": "P-3m1", "share_of_atoms": 0.714, "formation_energy_eV_per_atom": -0.552, "structure_is_from": "the Materials Project"}, {"formula": "ZnSb", "space_group": "Pbca", "share_of_atoms": 0.286, "formation_energy_eV_per_atom": -0.055, "structure_is_from": "the Materials Project"}], "energy_above_that_mixture_meV_per_atom": 142}, "structure": {"cell": {"a": 10.453, "c": 4.284}, "sites": [["Ca", "2c", "1/3", "2/3", 0.25], ["Zn", "6h", 0.4213, 0.0618, 0.25], ["Sb", "6h", 0.4011, 0.3012, 0.25]], "relaxed_in": "r²SCAN+rVV10", "before_relaxation": {"source": "a calculated one from the Alexandria database", "space_group": "P6_3/m", "cell": {"a": 10.798, "c": 4.279}, "sites": [["Ca", "2c", "1/3", "2/3", 0.25], ["Zn", "6h", 0.4194, 0.0695, 0.25], ["Sb", "6h", 0.4106, 0.311, 0.25]]}}, "notes_on_the_results": {"notes": ["No lower state came from starting with parallel spins."], "on_the_method": {"known_error": "On compounds with a large volume per atom in our tests, it missed measured formation enthalpies by 0.06 eV per atom and volumes by 1.7% on average. Its competing phases and elements may have used any of our builds. Put on one zero, their energies agreed within 0.13 meV per atom in nine of ten, but about one magnetic run in fifty ended in another state."}}, "run_times": {"relaxation_and_ground_state": ["The learned potential PET-MAD, first guess at the structure, which DFT may not use (14 atoms): 19 s on 4 vCPUs (AMD EPYC).", "r²SCAN+rVV10 single point, 2 runs (14 atoms): 18 s (128 k-points, light settings) and 29 s (54 k-points, spin-polarised) on 4 vCPUs (Intel Xeon).", "r²SCAN+rVV10 single point, 3 runs (14 atoms): from 9 s (300 k-points) to 27 s (128 k-points, spin-polarised, light settings) on 16 vCPUs, summing to 45 s.", "r²SCAN+rVV10 relaxation (14 atoms, 144 k-points, 7 steps): 25 s on 16 vCPUs (Intel Xeon).", "r²SCAN+rVV10 single point with band energies (14 atoms, 144 k-points, bands at 104 k-points): 11 s on 16 vCPUs (AMD EPYC).", "r²SCAN+rVV10 single point with density of states (14 atoms, 63 k-points, 504-point k-mesh for the density of states): 7 s on 16 vCPUs (AMD EPYC).", "r²SCAN+rVV10+SOC single point with density of states (14 atoms, 63 k-points, 504-point k-mesh for the density of states): 75 s on 16 vCPUs (Intel Xeon).", "Together these used 48 vCPU-minutes."]}}